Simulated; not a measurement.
{"property": "hyperfine couplings of a paramagnetic defect, as ESR and ENDOR would see them", "host": "β-Si₃N₄", "formula": "Si3N4", "defect": "Sb on a site of N", "symbol": "Sb_N", "charge": 1, "spin_S": "1/2", "lies_on": "site 2 of N's 2 kinds (3 Si at a mean 1.74 Å in the crystal)", "method": "Every coupling is calculated by DFT, and not measured, in the plane-wave PAW program VASP 6.6.1 (a patched build), with the tensors as in Szász, Hornos, Marsman and Gali (Phys. Rev. B 88, 075202). Each is under its method's name: the screened hybrid HSE06; DD-PBE0, an unscreened hybrid with a share of 1/ε∞ = 0.248 of exact exchange (with ε∞ from r²SCAN in our DFT code); the meta-GGA r²SCAN; or the GGA PBEsol. With less exact exchange a trapped carrier tends to spread further. The cell has 168 sites, on r²SCAN's lattice from our DFT code, with the Γ point alone, a cutoff of 400 eV and the PAW files N, Sb_d_GW and Si_GW. The starting structure and the spin came from an earlier search over sites, shapes and spins, in r²SCAN and HSE06 in our DFT code. HSE06 relaxed it at that spin, aiming at forces under 0.05 eV/Å. Each method was then made self-consistent at that one structure and spin, from HSE06's orbitals. The contact term includes VASP's perturbative term for the core's polarisation at N, which VASP finds with a GGA's potential in every method. It leaves out the frozen core's polarisation at Sb and Si. The calculation is scalar-relativistic, with no spin–orbit coupling, and so has no g shift and no orbital term. It has no vibrations either. Nuclear spins, moments and abundances are from EasySpin's table, after Stone (IAEA INDC(NDS)-0658 and 0650).", "lab_check": "For nuclei other than transition-metal guests' own, the method passed its check against 73 measured couplings of 45 centres: HSE06's median error in a coupling's size was 7%, with 65 within 30%. DD-PBE0's was 7%, r²SCAN's 10% and PBEsol's 19%. HSE06's median error in 16 measured quadrupole couplings' sizes was 8%, and 58 of 71 centres had the point group of their source's model. Signs weren't checked, and many of the measured values were read from abstracts or from others' tables. Another 8 measured centres have no finished calculation.", "known_error": "In tests in HSE06 on a few centres, the largest coupling of the atom with the most spin changed by up to 7% in a cell twice as large (5 centres, in SiC, AlN, Si₃N₄ and HfO₂), by up to 3% with a higher cutoff and finer grids (9 centres), and by under 1% when relaxed further (10). In the first two of those tests, weaker couplings changed by up to 11% and 6%. All of those were at the Γ point. For five more centres in smaller cells of InGaZnO₄, In₂O₃ and ZnO, three of them at a mean-value point, the higher cutoff and finer grids changed none by over 4%. In narrower gaps the spin reaches further, and the errors are larger: for Se⁺ in Si, in PBEsol, 512 sites on a mesh changed the nearest Si's coupling by about 20%, and a weaker one by over a factor of two. Each PAW file was tested on a few small radicals or free ions, against all-electron X2C in PySCF in the same functional, with the coupling's operator by our own code. Each isotope below has VASP's error in a for the worst test with s-like spin, and for the worst with pure p or d spin, whose a comes from polarisation alone, where there was such a test. Those errors are percentages of the all-electron HSE06 value, and a positive one lies on the side away from zero. With p or d spin, much of r²SCAN's and PBEsol's difference from HSE06 in a is this error in the core's treatment, so b and the atoms' spins compare the functionals more fairly. The field gradients weren't tested in that way. Quadrupole couplings of B, Zn, Ga, Ge and In may be somewhat off. Searching 47 defects again, with three times the random moves, found a state that was over 0.1 eV lower at 5 of their 154 stable charges (3%), all in oxides.", "definitions": "Couplings are for H = S·A·I, with the state's whole spin S, and include the sign of the isotope's magnetic moment. The isotropic part a is the contact term. The axial part b is half of the dipolar principal value of largest size, so an axial tensor has a + 2b along its axis and a − b across it. At g = 2, 28.0 MHz splits a line by 1 mT. Vzz is the electric field gradient's principal value of largest size, and η is |Vxx − Vyy|/|Vzz|. In the methods other than HSE06, b and Vzz are from the principal values whose axes lie nearest to HSE06's. An atom's spin is the net spin, in electrons, of all the space that is nearer to it than to any other atom, so a vacancy's is shared among its neighbours. The parts by angular momentum are those within its PAW sphere, which misses much of a diffuse orbital and can take in some of a neighbour's. Places are in Å from the defect's middle. They and the axes are in the Cartesian frame of the primitive cell below. A small v is a vacancy.", "notes": ["In the search this charge was never the lowest, at any Fermi level in the gap, so it would be seen only out of equilibrium, as after light or irradiation."], "structure_in_HSE06": {"in_words": "One Sb lies between the sites, with 4 Si at 2.41 to 2.97 Å and 5 N at 2.69 to 3.06 Å. A 3-fold site of N is empty, 1.30 Å from the Sb. Of the host's other atoms, these have drawn together: N–Si from 3.11 to 1.96 Å and Si–Si from 3.00 to 2.51 Å.", "atoms_as_element_x_y_z_spin": ["Sb -0.43 -0.49 0.00 0.36", "Si 1.31 -0.02 -1.60 0.02", "Si 1.31 -0.02 1.60 0.02", "Si -1.94 1.65 0.00 0.14"]}, "spin_on_all_atoms_by_element": {"HSE06": {"N": 0.42, "Sb": 0.36, "Si": 0.21}, "DD-PBE0": {"N": 0.42, "Sb": 0.36, "Si": 0.21}, "r²SCAN": {"N": 0.44, "Sb": 0.35, "Si": 0.21}, "PBEsol": {"N": 0.45, "Sb": 0.32, "Si": 0.23}}, "isotopes": {"¹²¹Sb": {"I": "5/2", "γ/2π_MHz/T": 10.255, "Q_barn": -0.543, "natural_abundance_percent": 57.21, "tests_on_radicals": {"with s-like spin": {"all_electron_a_in_HSE06_MHz": 2781, "VASP's_error_percent": {"HSE06": 3, "r²SCAN": -2, "PBEsol": 7}}, "with pure p spin": {"all_electron_a_in_HSE06_MHz": -213, "VASP's_error_percent": {"HSE06": 0, "r²SCAN": 128, "PBEsol": -37}}, "VASP's_error_in_b_in_HSE06_percent": 0}}, "¹⁴N": {"I": "1", "γ/2π_MHz/T": 3.078, "Q_barn": 0.02044, "natural_abundance_percent": 99.632, "tests_on_radicals": {"with s-like spin": {"all_electron_a_in_HSE06_MHz": 127, "VASP's_error_percent": {"HSE06": 2, "r²SCAN": 13, "PBEsol": 5}}, "with pure p spin": {"all_electron_a_in_HSE06_MHz": 26.2, "VASP's_error_percent": {"HSE06": 6, "r²SCAN": 67, "PBEsol": 22}}, "VASP's_error_in_b_in_HSE06_percent": 3}}, "²⁹Si": {"I": "1/2", "γ/2π_MHz/T": -8.465, "natural_abundance_percent": 4.6832, "tests_on_radicals": {"with s-like spin": {"all_electron_a_in_HSE06_MHz": -416, "VASP's_error_percent": {"HSE06": 1, "r²SCAN": -5, "PBEsol": 2}}, "with pure p spin": {"all_electron_a_in_HSE06_MHz": -145, "VASP's_error_percent": {"HSE06": 3, "r²SCAN": -15, "PBEsol": 8}}, "VASP's_error_in_b_in_HSE06_percent": -1}}}, "about_the_shells": "No symmetry was imposed on the runs. The approximate point group has those of the crystal's operations that keep the nearby atoms within 0.07 Å (0.2 Å in a flexible network, if its bonds match), and the main spins and their couplings within 15%, in HSE06 or on a mesh if one was run. Spins and tensors are averaged over it, since the supercell and its k-point often have less symmetry than the defect. Where they split like nuclei by more than that, the group found is too low. A shell is the nuclei of one element that lie about as far from the defect's middle and whose principal values match within about 5% of the largest, by symmetry or by chance. Its values are their mean, and its place, neighbours and axis are those of one of them. Only the defect's own atoms, those with the most spin and the most strongly coupled are given, and none that lies nearly as close to the defect's image in the next cell. The values are for one frozen structure, whose spin can be gathered on fewer atoms than ESR finds. A real centre that hops or tunnels between like distortions shows their average, and one on another of the host's sites may differ.", "approximate_point_group": "Cs", "shells": [{"nucleus": "¹²¹Sb", "count": 1, "role": "the defect's own and the one with the most spin in HSE06", "place_Å": "-0.43 -0.49 0.00", "neighbours": "3 Si at 2.41 to 2.61 Å and 2 N at 2.69 Å", "spin_on_each_atom": {"HSE06": 0.362, "DD-PBE0": 0.361, "r²SCAN": 0.348, "PBEsol": 0.323}, "spin_in_its_sphere_in_HSE06": {"s": 0.007, "p": 0.266, "d": 0.01, "f": 0.001}, "axial_b_MHz": {"HSE06": 366, "DD-PBE0": 366, "r²SCAN": 352, "PBEsol": 333}, "principal_values_in_HSE06_MHz": [732, -368, -362], "axis_of_b_in_HSE06": "-0.58 0.81 0.00", "quadrupole_coupling_eQVzz/h_MHz": {"HSE06": -421, "DD-PBE0": -422, "r²SCAN": -409, "PBEsol": -375}, "η_in_HSE06": 0.33}, {"nucleus": "¹⁴N", "count": 2, "place_Å": "-2.19 0.85 -1.54", "from_the_nearest_atom_with_the_most_spin_Å": 2.69, "neighbours": "3 Si at 1.75 to 1.76 Å", "spin_on_each_atom": {"HSE06": 0.123, "DD-PBE0": 0.123, "r²SCAN": 0.125, "PBEsol": 0.121}, "spin_in_its_sphere_in_HSE06": {"s": 0.009, "p": 0.08}, "isotropic_a_MHz": {"HSE06": 24.5, "DD-PBE0": 24.5, "r²SCAN": 27.4, "PBEsol": 20.4}, "core's_part_of_a_in_HSE06_MHz": -6.08, "axial_b_MHz": {"HSE06": 6.43, "DD-PBE0": 6.44, "r²SCAN": 6.65, "PBEsol": 6.01}, "principal_values_in_HSE06_MHz": [37.4, 18.1, 18.0], "axis_of_b_in_HSE06": "0.72 -0.33 0.60", "quadrupole_coupling_eQVzz/h_MHz": {"HSE06": -2.07, "DD-PBE0": -2.08, "r²SCAN": -2.04, "PBEsol": -1.87}, "η_in_HSE06": 0.53}, {"nucleus": "²⁹Si", "count": 1, "place_Å": "-1.94 1.65 0.00", "from_the_nearest_atom_with_the_most_spin_Å": 2.61, "neighbours": "4 N at 1.68 to 1.96 Å", "spin_on_each_atom": {"HSE06": 0.141, "DD-PBE0": 0.141, "r²SCAN": 0.139, "PBEsol": 0.131}, "spin_in_its_sphere_in_HSE06": {"s": 0.001, "p": 0.026, "d": 0.021}, "isotropic_a_MHz": {"HSE06": -3.97, "DD-PBE0": -3.64, "r²SCAN": -11.8, "PBEsol": -17.9}, "axial_b_MHz": {"HSE06": -12.1, "DD-PBE0": -12.1, "r²SCAN": -12.3, "PBEsol": -11.5}, "principal_values_in_HSE06_MHz": [-28.2, 8.22, 8.03], "axis_of_b_in_HSE06": "0.84 -0.54 0.00"}, {"nucleus": "¹⁴N", "count": 2, "place_Å": "1.65 -1.75 1.51", "from_the_nearest_atom_with_the_most_spin_Å": 2.87, "neighbours": "3 Si at 1.72 to 1.76 Å", "spin_on_each_atom": {"HSE06": 0.052, "DD-PBE0": 0.052, "r²SCAN": 0.055, "PBEsol": 0.056}, "spin_in_its_sphere_in_HSE06": {"s": 0.004, "p": 0.033}, "isotropic_a_MHz": {"HSE06": 12.2, "DD-PBE0": 12.2, "r²SCAN": 13.5, "PBEsol": 11.1}, "core's_part_of_a_in_HSE06_MHz": -2.45, "axial_b_MHz": {"HSE06": 2.69, "DD-PBE0": 2.68, "r²SCAN": 2.88, "PBEsol": 2.79}, "principal_values_in_HSE06_MHz": [17.6, 9.57, 9.44], "axis_of_b_in_HSE06": "0.79 -0.41 0.46", "quadrupole_coupling_eQVzz/h_MHz": {"HSE06": -2.46, "DD-PBE0": -2.47, "r²SCAN": -2.42, "PBEsol": -2.26}, "η_in_HSE06": 0.4}, {"nucleus": "²⁹Si", "count": 1, "place_Å": "-2.32 4.13 -0.01", "from_the_nearest_atom_with_the_most_spin_Å": 4.99, "neighbours": "4 N at 1.70 to 1.84 Å", "spin_on_each_atom": {"HSE06": 0.005, "DD-PBE0": 0.005, "r²SCAN": 0.005, "PBEsol": 0.005}, "spin_in_its_sphere_in_HSE06": {"s": 0.001, "p": 0.002, "d": 0.001}, "isotropic_a_MHz": {"HSE06": -12.1, "DD-PBE0": -12.1, "r²SCAN": -13.5, "PBEsol": -13.3}, "axial_b_MHz": {"HSE06": -0.94, "DD-PBE0": -0.95, "r²SCAN": -1.01, "PBEsol": -0.95}, "principal_values_in_HSE06_MHz": [-14.0, -11.3, -11.0], "axis_of_b_in_HSE06": "0.92 -0.39 0.00"}, {"nucleus": "²⁹Si", "count": 2, "place_Å": "1.54 -2.68 2.95", "from_the_nearest_atom_with_the_most_spin_Å": 4.17, "neighbours": "4 N at 1.72 to 1.74 Å", "spin_on_each_atom": {"HSE06": 0.005, "DD-PBE0": 0.005, "r²SCAN": 0.005, "PBEsol": 0.005}, "spin_in_its_sphere_in_HSE06": {"s": 0.001, "p": 0.002, "d": 0.001}, "isotropic_a_MHz": {"HSE06": -9.48, "DD-PBE0": -9.49, "r²SCAN": -10.6, "PBEsol": -11.8}, "axial_b_MHz": {"HSE06": -0.99, "DD-PBE0": -0.99, "r²SCAN": -1.06, "PBEsol": -1.05}, "principal_values_in_HSE06_MHz": [-11.5, -8.55, -8.44], "axis_of_b_in_HSE06": "-0.38 -0.56 0.74"}, {"nucleus": "¹⁴N", "count": 1, "place_Å": "-1.00 3.04 -0.01", "from_the_nearest_atom_with_the_most_spin_Å": 3.57, "neighbours": "3 Si at 1.68 to 1.73 Å", "spin_on_each_atom": {"HSE06": 0.026, "DD-PBE0": 0.027, "r²SCAN": 0.027, "PBEsol": 0.026}, "spin_in_its_sphere_in_HSE06": {"s": 0.003, "p": 0.011}, "isotropic_a_MHz": {"HSE06": 8.65, "DD-PBE0": 8.68, "r²SCAN": 9.83, "PBEsol": 8.07}, "core's_part_of_a_in_HSE06_MHz": -0.71, "axial_b_MHz": {"HSE06": 1.04, "DD-PBE0": 1.04, "r²SCAN": 1.12, "PBEsol": 1.01}, "principal_values_in_HSE06_MHz": [10.7, 7.66, 7.56], "axis_of_b_in_HSE06": "-0.14 0.99 0.00", "quadrupole_coupling_eQVzz/h_MHz": {"HSE06": -2.11, "DD-PBE0": -2.12, "r²SCAN": -2.1, "PBEsol": -1.95}, "η_in_HSE06": 0.25}, {"nucleus": "²⁹Si", "count": 2, "place_Å": "1.31 -0.02 -1.60", "from_the_nearest_atom_with_the_most_spin_Å": 2.41, "neighbours": "3 N at 1.72 to 1.77 Å and 1 Sb at 2.41 Å", "spin_on_each_atom": {"HSE06": 0.017, "DD-PBE0": 0.017, "r²SCAN": 0.016, "PBEsol": 0.021}, "spin_in_its_sphere_in_HSE06": {"s": -0.001, "p": 0.001, "d": 0.003}, "isotropic_a_MHz": {"HSE06": 8.28, "DD-PBE0": 7.92, "r²SCAN": 6.82, "PBEsol": 4.02}, "axial_b_MHz": {"HSE06": -1.73, "DD-PBE0": -1.75, "r²SCAN": -1.93, "PBEsol": -1.74}, "principal_values_in_HSE06_MHz": [10.6, 9.47, 4.81], "axis_of_b_in_HSE06": "-0.22 -0.14 0.96"}], "agreement_between_methods": {"about": "Each is against HSE06. The overlap is 1 − Σ|s − s′|/Σ(|s| + |s′|) over all atoms, and is 1 where their spins are the same. The counts and the mean are over the shells above that have a principal value of 5 MHz or more in HSE06, and the mean is of the changes' sizes, in the principal value whose axis lies nearest to that of HSE06's largest. DD-PBE0 has nearly HSE06's share of exact exchange in this host, so their agreement is little test.", "DD-PBE0": {"overlap_of_the_atoms'_spins": 1.0, "shells_with_the_same_sign_of_a": "7 of 8", "same_strongest_shell": true, "mean_change_in_the_largest_principal_value_percent": 1}, "r²SCAN": {"overlap_of_the_atoms'_spins": 0.98, "shells_with_the_same_sign_of_a": "7 of 8", "same_strongest_shell": true, "mean_change_in_the_largest_principal_value_percent": 13}, "PBEsol": {"overlap_of_the_atoms'_spins": 0.95, "shells_with_the_same_sign_of_a": "8 of 8", "same_strongest_shell": true, "mean_change_in_the_largest_principal_value_percent": 18}}, "host_crystal": {"space_group": "P6_3/m", "primitive_cell_Å": ["0.0000 0.0000 -2.9061", "3.8027 -6.5865 0.0000", "-7.6055 0.0000 0.0000"], "supercell_matrix": [[0, 2, 1], [0, 1, -1], [-4, -1, 0]], "nearest_image_Å": 13.2}, "run_times": ["a rough start in PBEsol or PBEsol+U, an HSE06 relaxation, and the couplings in HSE06 and then in the three other methods, in VASP (168 atoms): 6,420 s on 16 vCPUs (AMD EPYC)."]}